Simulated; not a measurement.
{"formula": "YZrRhCu", "space_group": "F-43m", "property": "optical response and colour of a metal", "method": {"name": "r²SCAN", "program": "dft", "known_error": "In our tests on 21 metals, its reflectance near 633 nm missed the measured one by 4 percentage points in the median, but by 19 to 28 in copper, TiN and AuAl₂, and in an earlier test by 38 in VN."}, "notes": ["The spectrum is that of independent particles, without local fields or spin–orbit coupling. The free electrons' damping isn't calculated, but taken as 0.1 eV. The transitions between bands are smeared by 0.1 eV, and their lifetimes, which would smooth peaks and dips, are left out.", "A reflectance is a flat surface's at normal incidence, and the colour is that of its mirror reflection in daylight. They and ε are means over polarisations. The film is free-standing and has that mean ε, and the sunlight is AM1.5G. The sphere is far smaller than the wavelength, and a value for a range is a mean over photon energy. The dip is the lowest clear local minimum from 390 to 750 nm, and its place is only rough.", "r²SCAN puts the filled d bands of Cu too high, so any transitions from them begin too low, in a true metal by some tenths of an eV.", "The lowest plasmon is taken as the first energy at which ε₁ rises through zero with an ε₂ under 2, or under 5 if that zero is sharp. The strongest peak of energy loss can lie far higher. Over 8 eV ε₁ often grazes zero, so the plasmon can be many eV wide, and another zero could have counted. Its energy hasn't been tested against measurement."], "structure": {"cell": {"a": 6.707}, "sites": [["Y", "4a", 0, 0, 0], ["Zr", "4b", 0.5, 0.5, 0.5], ["Rh", "4c", 0.25, 0.25, 0.25], ["Cu", "4d", 0.75, 0.75, 0.75]], "relaxed_in": "r²SCAN", "starting_structure": "a calculated one from the Alexandria database"}, "values": {"unscreened_plasma_energy_of_free_electrons_eV": 4.7, "lowest_plasmon_eV": 12.52, "interband_onset_eV": null, "reflectance_percent": {"450 nm": 34, "550 nm": 47, "633 nm": 49, "650 nm": 49}, "permittivity_at_633_nm": {"ε1": -1.9, "ε2": 12}, "dip_in_reflectance": {"wavelength_nm": 450, "reflectance_percent": 34}, "interband_ε2": {"0.5 eV": 100, "0.75 eV": 60, "1 eV": 29, "1.25 eV": 15, "1.5 eV": 11, "2 eV": 12, "3 eV": 9.8, "5 eV": 12}, "plasmonic_quality_−ε1/ε2_at_633_nm": 0.15, "colour_CIELAB": {"L*": 74, "a*": 0, "b*": 13, "C*": 13}, "sunlight_absorbed_by_an_opaque_piece_percent": 41, "daylight_through_a_10_nm_film_percent": 39, "absorption_of_a_small_sphere_in_water_um2_per_um3": {"400 to 700 nm": 21, "700 to 1350 nm": 7.3}, "mean_interband_ε2_from_800_to_2500_nm": 39}, "ground_state": {"method": "r²SCAN", "program": "dft", "energy_above_hull_meV_per_atom": 106, "magnetic_order": "none"}, "notes_on_the_results": {"notes": ["The mean ε₁ first rises through zero at 2.46 eV, but with an ε₂ of 9.0 that is too damped to count as a plasmon. The lowest zero that is sharp, or has little loss, is the plasmon at 12.52 eV.", "Up to 8 eV, the mean ε₂ of the transitions between bands has local peaks of 14 at 4.4 eV and 8.5 at 6.2 eV. It is already over 1 at 0.3 eV, the lowest energy that is looked at, so no onset is given. A clear window, in which it stays under 1 just above the plasmon, is looked for only where the plasmon lies under 5 eV.", "Between 0.5 and 5 eV, a small sphere of it in water absorbs with its most prominent peak at 2.56 eV, where its cross-section for each volume is 26 μm² per μm³ and ε is 0.69 + 8.4i. By 5 eV that cross-section has risen further, to 42. The sphere's plasmon needs ε₁ near −3.5 and a small ε₂."]}, "run_times": {"this_property": ["r²SCAN single point with independent-particle optics (4 atoms, 9×9×9 k-mesh, 68 bands, k·p interpolation between the k-points): 32 s on 4 vCPUs (Intel Xeon)."]}}